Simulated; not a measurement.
{"formula": "Bi4Po3S3", "space_group": "R3m", "property": "orbital make-up of the electronic states", "method": {"name": "r²SCAN+rVV10, with Löwdin's projections of the states", "program": "our DFT code", "known_error": "In our tests on 61 crystals, our DFT code and VASP agreed within 0.05 eV on a centre and 1 point on a share nine times in ten, but another choice of orbitals often changes a share by 10 to 60% of itself, and typically moves a centre by 0.1 eV, or by 0.3 for an early metal's d and 0.7 for a metal's p."}, "notes": ["Our DFT code projects the states on free atoms' orbitals, made orthogonal by Löwdin's method, and our own script averages over energy, so counts and shares are approximate.", "A shell's centre is the mean energy of the middle 80% of its filled states, over all its element's atoms, and its marks are the means around their 10% and 90% points. Its count includes its share of the bonds, so a formally empty shell has one too.", "Energies are from the valence-band top, and states are counted down to −17 eV. A shell may have gaps between its marks, so its centre is a mean and needn't be a level. Weight in a distant band can pull a mark far out, and the centre too.", "The shares of the highest filled and the lowest empty state are means over any states that are degenerate with them. Those within 0.3 eV can differ, since a flatter band nearby can outweigh that state.", "The rest of the states lies in shells that aren't named, such as most elements' outer s, or in no orbital, as between the atoms.", "These states are calculated without spin–orbit coupling, which would split Bi 6p and Po 6p, and could mix or swap the make-up of the band edges.", "The remaining notes are on the crystal's structure and ground state.", "Nearly all the compounds of Po from which the hull is built are copies of like elements' compounds, so a missing competing phase is likelier than usual.", "Without spin–orbit coupling, the gap in r²SCAN+rVV10 of a compound of Pb, Bi or Po can be far wider than the real one, as it is in PbTe and Bi₂Te₃.", "With spin–orbit coupling a gap in r²SCAN+rVV10 is usually too narrow, so it needn't be nearer the real one than the gap without."], "values": {"filled_shells": {"Bi 6s": {"electrons_per_atom": 2.0, "centre_eV": -10.55, "lower_mark_eV": -13.6, "upper_mark_eV": -4.5}, "Bi 6p": {"electrons_per_atom": 2.5, "centre_eV": null, "lower_mark_eV": null, "upper_mark_eV": -1.3}, "Po 6p": {"electrons_per_atom": 4.2, "centre_eV": -2.1, "lower_mark_eV": -5.0, "upper_mark_eV": -0.6}, "S 3p": {"electrons_per_atom": 4.7, "centre_eV": -2.78, "lower_mark_eV": -5.3, "upper_mark_eV": -0.9}}, "shares_within_0.3_eV_of_the_valence_band_top_percent": {"Po 6p": 55, "S 3p": 22, "Bi 6p": 11, "Bi 6s": 9, "the rest": 3}, "shares_within_0.3_eV_of_the_conduction_band_bottom_percent": {"Bi 6p": 53, "Po 6p": 25, "S 3p": 6, "Bi 6s": 4, "the rest": 12}, "shares_of_the_highest_filled_state_percent": {"Po 6p": 55, "S 3p": 21, "Bi 6s": 11, "Bi 6p": 10, "the rest": 3}, "shares_of_the_lowest_empty_state_percent": {"Bi 6p": 44, "Po 6p": 27, "S 3p": 8, "Bi 6s": 7, "the rest": 14}}, "structure": {"cell": {"a": 4.245, "c": 59.663}, "sites": [["Bi", "3a", 0, 0, 0], ["Bi", "3a", 0, 0, 0.1011], ["Bi", "3a", 0, 0, 0.493], ["Bi", "3a", 0, 0, 0.6085], ["Po", "3a", 0, 0, 0.1913], ["Po", "3a", 0, 0, 0.698], ["Po", "3a", 0, 0, 0.9099], ["S", "3a", 0, 0, 0.3033], ["S", "3a", 0, 0, 0.4123], ["S", "3a", 0, 0, 0.7965]], "relaxed_in": "r²SCAN+rVV10", "starting_structure": "a guess, made by putting other elements into another crystal's structure, with its cell estimated from like compounds, by learned potentials and a fit to DFT's volumes"}, "ground_state": {"method": "r²SCAN+rVV10", "program": "our DFT code", "energy_above_hull_meV_per_atom": 15, "magnetic_order": "none"}, "notes_on_the_results": {"notes": ["Part of Bi 6p lies far down, among the s bands, which pull its lower mark down to −10.1 eV, and can pull its centre too, which comes out at −3.63 eV, so neither is given as a value.", "The remaining notes are on the crystal's structure and ground state.", "Spin–orbit coupling takes the ground state's density of states at the Fermi level from 0.00 to 0.05 per eV per atom."]}, "run_times": {"this_property": ["Our DFT code, r²SCAN+rVV10 single point with density of states (10 atoms, 8×8×8 k-mesh, 15×15×15 k-mesh for the density of states): 2.5 min on 16 vCPUs (Intel Xeon)."]}}